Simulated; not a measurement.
{"formula": "NdNiB5O10", "space_group": "P2_1/c", "property": "refractive index and optical absorption", "method": {"name": "r²SCAN+U by independent particles, moved to HSE06's gap, without excitons, local fields, phonons or spin–orbit coupling", "program": "our DFT code", "known_error": "We have no test on magnets or with 4f electrons held in the core, and in our tests on 54 other crystals with direct gaps over 1.2 eV, it missed the refractive index measured below the gap by 3% on average."}, "notes": ["In a magnet one shift for all transitions is crude, and those within an ion's own shell, which colour many such crystals, are missing. The 4f electrons of Nd are held in the core, so every transition from or to them is missing, and the real crystal can absorb light below these onsets.", "The onsets share the error of HSE06's gap. In our tests on 44 magnetic insulators of 3d metals, HSE06 missed the measured gap, mostly an edge of absorption, by 0.7 eV on average, and was usually too wide.", "The remaining notes are on the crystal's structure and ground state.", "Nd is calculated as trivalent, with its 4f electrons held in the core, so their moment and levels are left out. Its PAW file is pslibrary's, regenerated with an added f projector that was set by agreement with VASP.", "In our tests on oxides of divalent Mn or Ni, the gap in r²SCAN with a U was mostly too narrow, by up to 1.8 eV.", "r²SCAN+U can choose the wrong magnetic order, or give one to a crystal that really has none."], "caution": "The crystal's structure or ground state is in some doubt; see the notes after the results.", "structure": {"cell": {"a": 8.628, "b": 7.585, "c": 12.453, "beta": 130.37}, "sites": [["Nd", "4e", 0.0552, 0.181, 0.2352], ["Ni", "4e", 0.4748, 0.5882, 0.8723], ["B", "4e", 0.0907, 0.6752, 0.6078], ["B", "4e", 0.157, 0.5982, 1.0001], ["B", "4e", 0.2753, 0.0344, 0.0548], ["B", "4e", 0.348, 0.5785, 0.2603], ["B", "4e", 0.4819, 0.1871, 0.913], ["O", "4e", 0.0291, 0.7241, 0.987], ["O", "4e", 0.0912, 0.1074, 0.9183], ["O", "4e", 0.1195, 0.5493, 0.8822], ["O", "4e", 0.2014, 0.7108, 0.2335], ["O", "4e", 0.2333, 0.5264, 0.6481], ["O", "4e", 0.3183, 0.5364, 0.1306], ["O", "4e", 0.3202, 0.0879, 0.8055], ["O", "4e", 0.3252, 0.624, 0.5098], ["O", "4e", 0.4286, 0.1515, 0.4308], ["O", "4e", 0.4494, 0.1534, 0.1339]], "relaxed_in": "r²SCAN+U (U = 2.4 eV on Ni)", "starting_structure": "a measured one from the Crystallography Open Database"}, "values": {"refractive_index_at_long_wavelengths": 1.76, "electronic_permittivity": 3.09, "refractive_index_at_589_nm": 1.77, "refractive_index_at_589_nm_by_polarisation": {"at 10° from a": 1.75, "along b": 1.78, "nearly perpendicular to the ab plane": 1.79}, "birefringence_at_long_wavelengths": 0.043, "birefringence_at_589_nm": 0.045, "abbe_number": 68, "onset_of_direct_absorption_at_1_per_μm_eV": 5.34, "onset_above_band_gap_eV": 0.15, "onset_of_direct_absorption_at_10_per_μm_eV": 8.32, "direct_absorption_at_589_nm_per_μm": 0, "efficiency_of_an_ideal_solar_cell_0.5_μm_thick_by_direct_absorption_percent": 0.0}, "ground_state": {"method": "r²SCAN+U", "program": "our DFT code", "energy_above_hull_meV_per_atom": 0, "magnetic_order_without_4f_moments": "ferromagnetic", "kind_of_order_is_decided_in_this_method": false}, "notes_on_the_results": {"notes": ["Every transition is moved up by 1.26 eV, which makes the least direct gap 5.33 eV, as in HSE06. The band gap in HSE06 is 5.19 eV, and without a phonon or the flip of a spin nothing is absorbed between the two.", "The transition across r²SCAN+U's least direct gap, at Γ, is forbidden or nearly so: its Kane energy 2|p|²/m is under 0.01 eV. The first transition at that point whose mean Kane energy is 1 eV or more lies 2.81 eV higher.", "The polarisations' onsets lie close together: their spread, from where one reaches 1 per μm to where all do, is 0.06 eV.", "Up to 12 eV, the mean ε₂, smoothed by 0.1 eV, has a peak of 3.8 at 10.9 eV.", "The remaining notes are on the crystal's structure and ground state.", "The magnetic order is undecided, since the lowest states are too close to rank with confidence."]}, "run_times": {"this_property": ["Our DFT code, HSE06 single point with band energies (68 atoms, 12 k-points, bands at 9 k-points, spin-polarised): 24 min on 32 vCPUs (Intel Xeon).", "Our DFT code, r²SCAN+U single point with independent-particle optics (68 atoms, 75 k-points, 408 bands, k·p interpolation between the k-points, spin-polarised): 4.0 min on 16 vCPUs (AMD EPYC).", "Our DFT code, r²SCAN+U single point with independent-particle optics (68 atoms, 75 k-points, 1 k-point for the optics, 140 empty bands, spin-polarised): 4.0 min on 16 vCPUs (AMD EPYC).", "Together these used 15 vCPU-hours."]}}